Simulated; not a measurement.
{"formula": "AgCrO4", "space_group": "P2_1/c", "property": "altermagnetism and spin splitting", "method": {"name": "r²SCAN", "program": "dft", "known_error": "Its classing of a given order agreed with a second analysis for all 137 antiferromagnets in our tests, so it is as sure as the calculated order and structure."}, "notes": ["The remaining notes are on the crystal's structure and ground state.", "r²SCAN can choose the wrong magnetic order, or give one to a crystal that really has none."], "caution": "The crystal's structure or ground state is in some doubt; see the notes after the results.", "values": {"is_altermagnet": false, "largest_spin_moment_within_a_sphere_μB": 0.34}, "structure": {"cell": {"a": 5.336, "b": 8.566, "c": 8.67, "beta": 120.44}, "sites": [["Ag", "4e", 0.0489, 0.0029, 0.3215], ["Cr", "4e", 0.3482, 0.7048, 0.6137], ["O", "4e", 0.185, 0.6136, 0.0711], ["O", "4e", 0.165, 0.5938, 0.4404], ["O", "4e", 0.3228, 0.2252, 0.8415], ["O", "4e", 0.3497, 0.6289, 0.7883]], "relaxed_in": "r²SCAN", "starting_structure": "a calculated one from the Materials Project"}, "ground_state": {"method": "r²SCAN", "program": "dft", "energy_above_hull_meV_per_atom": 61, "magnetic_order": "antiferromagnetic"}, "notes_on_the_results": {"notes": ["In the calculated order, spins are opposed in all of the Ag–Ag pairs at 3.39 Å and in all at 4.20 Å. The real crystal's pattern can be another.", "It isn't an altermagnet, since an inversion takes one spin's atoms to the other's, which makes the two spins' bands the same at every k-point. None of the orders that were searched is one.", "The remaining notes are on the crystal's structure and ground state.", "The crystal's relaxation moved far from the starting structure.", "Another structure of this formula, one from the Materials Project in space group Cmcm, lies 7 meV per atom below the crystal.", "Without a U, the gap in r²SCAN of a compound with moments on an open d shell can be several times too narrow."]}}